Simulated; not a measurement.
{"formula": "As2Se3", "space_group": "P2_1/c", "property": "point defect", "of": {"defect": "interstitial Ru"}, "method": {"name": "DD-RSH-CAM supercell at one k-point, with the atoms relaxed from where r²SCAN+rVV10 left them after a search in PBEsol, and corrected for its size, with r²SCAN+rVV10's changes of energy in a larger supercell of 120 atoms", "program": "VASP 6.6.1, with our DFT code for the band gap and the permittivities, and pydefect 0.10.1 for the correction", "known_error": "Only four levels of V to Ni in semiconductors were checked, which were 0.5 eV from measured ones on average and up to 1.2; those tests had no larger supercell, no relaxation in the hybrid and no 4d or 5d guest. This method failed a later check on impurities of many sorts, though it would have passed without the cases in Ge. It missed 6 of 24 measured levels, and we allowed at most a fifth. With each missed one put at a band edge, it was off by 19% of the gap on average, and a guess of mid-gap by 28%. That leaves out 82 more, which it hadn't settled or hadn't been run for. Of the 17 in hosts other than Ge it missed 3, and was off by 14%, against that guess's 25%."}, "notes": ["Charges from +4 to −2 were calculated, in a supercell of 60 atoms whose images lie 10.0 Å apart. There, at one mean-value k-point, away from Γ, VASP relaxed 91 defect structures with PBEsol, and then, with r²SCAN+rVV10, the best at each charge that the defect held. A relaxation stops, often at its first step in the second functional, once it is predicted to gain under 4 meV more in the first or 8 meV in the second, and that gain is counted. One that runs out of steps may have up to 50 meV left. The size correction (after Kumagai and Oba) uses a static permittivity of 7.4 to 14.9 by axis.", "Each charge's spin was chosen at a k-point that splits degenerate levels, and in PBEsol unless another came close there, so a higher one may be the true one. Only its likeliest places were calculated, so a lower one may have been missed. Only the nearest neighbours are listed, so longer bonds may be left out.", "The remaining notes are on the crystal's structure and ground state.", "The gap in r²SCAN+rVV10 is typically 20 to 30% too narrow, by our tests."], "caution": "Some of these results are doubtful; see the notes after them.", "structure": {"cell": {"a": 4.327, "b": 10.001, "c": 12.799, "beta": 109.23}, "sites": [["As", "4e", 0.1074, 0.1756, 0.4892], ["As", "4e", 0.374, 0.1972, 0.7646], ["Se", "4e", 0.1291, 0.6195, 0.5972], ["Se", "4e", 0.3164, 0.0914, 0.3468], ["Se", "4e", 0.4409, 0.7022, 0.3782]], "relaxed_in": "r²SCAN+rVV10", "starting_structure": "a measured one from the Crystallography Open Database"}, "values": {"host_band_gap_eV": 2.25, "stable_charges": null, "transition_levels": [{"charges": "+2/+1", "above_valence_band_eV": 1.03, "below_conduction_band_eV": 1.21}, {"charges": "+1/-1", "above_valence_band_eV": null, "below_conduction_band_eV": null}, {"charges": "-1/-2", "above_valence_band_eV": 1.54, "below_conduction_band_eV": 0.7}], "capture_of_a_carrier": {"charge_before": 2, "captures": "electron", "zero_phonon_line_eV": 1.21, "relaxation_energy_eV": 0.23, "mean_phonon_energy_meV": 12, "huang_rhys_factor": 19.3, "classical_barrier_to_nonradiative_capture_eV": 1.04, "emission_peak_if_radiative_eV": 0.98, "emission_width_at_300_K_eV": 0.26}}, "ground_state": {"method": "r²SCAN+rVV10", "program": "our DFT code", "energy_above_hull_meV_per_atom": 0, "magnetic_order": "none"}, "notes_on_the_results": {"notes": ["VASP then relaxed the perfect cell and seven of the defect's structures in DD-RSH-CAM, on the same lattice but without dispersion forces. The perfect cell's atoms moved by up to 0.06 Å, which gained 0.39 eV, and the defect's structures were given the same moves beforehand. The valence-band top is the perfect cell's highest level, moved by r²SCAN's step from its k-point to the true top. The gap of 2.25 eV is DD-RSH-CAM's by our DFT code on r²SCAN's structure, plus the 0.13 eV by which relaxing widened it at the cell's k-point. DD-RSH-CAM's share of exact exchange falls from 100% at short range to 11% at long range, which is the inverse of the crystal's electronic permittivity, and is half way between at 0.4 Å.", "The study in r²SCAN has these doubts. The closed shell at a charge of 0 came out unstable beside a stable open one, from whose structure it wasn't started. So a lower form or spin of it may have been missed, and its energy and levels aren't settled. That charge may be the lowest in mid-gap, so the energy there isn't settled. The hybrid started only from its structures, so a level beside a charge of 0 isn't settled here either.", "With r²SCAN+rVV10, VASP also relaxed the states that are stable or nearly so in a larger supercell, of 120 atoms whose images lie 15.7 Å apart, and corrected them likewise. That changed their energies by +0.17 eV at +3, +0.04 eV at +2, −0.01 eV at +1, +0.05 eV at 0, −0.11 eV at −1 and −0.15 eV at −2. DD-RSH-CAM wasn't run in that cell, and its energies at those charges are given the same changes.", "As the Fermi level rises through the gap, the defect's charge seems to go from +2 to +1, then −1, then −2. (+2/+1) lies 1.03 eV above the valence-band top and 1.21 eV below the conduction-band bottom. (+1/−1) isn't settled, and came out 1.54 eV above the valence-band top and 0.71 eV below the conduction-band bottom. It takes more than one electron at once (negative U), and there the charge 0 lies 0.10 eV higher. (−1/−2) lies 1.54 eV above the valence-band top and 0.70 eV below the conduction-band bottom.", "Counting from the valence-band top, the study from r²SCAN+rVV10's energies, in HSE06's gap of 2.0 eV, has (+2/+1) at 0.86 eV; (+1/−1) at 1.10 eV; (−1/−2) at 1.30 eV. That puts (+2/+1) 1.15 eV, (+1/−1) 0.91 eV and (−1/−2) 0.70 eV below HSE06's conduction-band bottom. Not all of that study's levels are settled.", "At a charge of +2, it has 6 Se at 2.51 to 2.59 Å. At a charge of +1, with one unpaired electron and 77% of the atoms' spin on one Ru, it has 6 Se at 2.50 to 2.73 Å. At a charge of −1, with one unpaired electron and 69% of the atoms' spin on one Ru, it has 3 As at 2.36 to 2.50 Å and 3 Se at 2.42 to 2.50 Å, and one Se atom has moved 0.8 Å off its site. At a charge of −2, it has 3 As at 2.32 to 2.48 Å and 3 Se at 2.47 to 2.55 Å, and one Se atom has moved 0.8 Å off its site.", "At a charge of 0 it can rearrange, but the best such structure that was found misses being stable by 0.10 eV where it comes nearest: it has 3 As at 2.41 to 2.46 Å and 4 Se at 2.47 to 2.64 Å.", "The defect's own relaxation in DD-RSH-CAM gained 0.15 eV at +4, 0.06 eV at +3, 0.04 eV at +2, 0.09 eV at +1, 0.03 eV at 0, 0.03 eV at −1 and 0.07 eV at −2.", "At a charge of +2 the defect can capture an electron from the conduction-band bottom, which frees 1.21 eV. The atoms then move, by 5.3 amu^½ Å in mass-weighted distance, and give 0.23 eV to phonons, so the emission peaks at 0.98 eV. Of that relaxation, 0.02 eV is the correction for the cell's size, mostly for the ions' polarisation beyond it. The motion and its forces are only those within the cell. By the forces that set off that motion, the phonons' mean energy is 12 meV, and so the Huang–Rhys factor is 19. That makes the band 0.12 eV wide at half its height in the cold, and 0.26 eV at 300 K. The two states' parabolas cross 1.0 eV up, which is the classical barrier to capture without light. Any error in DD-RSH-CAM's gap passes into these energies. Stiff modes rule the phonons' mean energy, so the Huang–Rhys factor is a lower bound. This isn't the light of a transition within Ru's own d or f shells, which wasn't calculated. This hybrid's light wasn't checked against measurement.", "At a charge of +4 and −2 at least one starting structure didn't settle, or rearranged the whole cell, and is left out. Where Ru has a partly filled d or f shell, its levels are less sure, since its starting structures and spins come from semilocal functionals, and a hybrid too can misplace such a shell.", "This defect has no settled list of stable charges in r²SCAN+rVV10, HSE06 or DD-RSH-CAM, so the functionals aren't compared on those, or on whether it has donor or acceptor levels. Of the levels that can be compared, (+2/+1) differs most: r²SCAN+rVV10, HSE06 and DD-RSH-CAM put it 42%, 47% and 46% of the way up their gaps, and differ by 5% of the gap. Levels that aren't settled in r²SCAN+rVV10, HSE06 or DD-RSH-CAM are left out of this comparison, and the functionals may differ more on those. These results aren't independent: each hybrid starts from r²SCAN+rVV10's structures and spins and tries no other charge, and r²SCAN+rVV10 takes HSE06's band edges."]}, "run_times": {"this_property": ["Our DFT code, r²SCAN DFPT permittivity and Born charges with their ground state (20 atoms, 45 k-points, 140-point k-mesh for the density and further k-points of its own for the field's response): 11 s on one H100 GPU.", "Our DFT code, RPA@r²SCAN dielectric matrix at one q-point with its ground state (20 atoms, 2 k-points, 2,181 empty bands, 100 eV screening cutoff): 1.7 min on 16 vCPUs (AMD EPYC).", "Our DFT code, DD-RSH-CAM single point (20 atoms, 45 k-points): 6.4 min on 32 vCPUs (AMD EPYC).", "Our DFT code, DD-RSH-CAM's screened stand-in single point with band energies (20 atoms, 45 k-points, bands at 9 k-points): 8.1 min on 32 vCPUs (AMD EPYC).", "Our DFT code, r²SCAN single point (20 atoms, 20 k-points): 11 s on 4 vCPUs (AMD EPYC).", "Our DFT code, r²SCAN single point (20 atoms, 84 k-points): 28 s on 16 vCPUs (Intel Xeon).", "Our DFT code, r²SCAN single point with band energies, 4 runs (20 atoms): from 7 s (48 k-points, bands at 4 k-points) to 19 s (20 k-points, bands at 61 k-points) on 16 vCPUs, summing to 57 s.", "Our DFT code, HSE06 single point with band energies (20 atoms, 24 k-points, bands at 6 k-points): 3.5 min on 32 vCPUs (AMD EPYC).", "Our DFT code, r²SCAN DFPT Γ-point phonons, permittivity and Born charges with their ground state (20 atoms, 45 k-points, 140-point k-mesh for the density and further k-points of its own for the field's response): 4.2 min on 16 vCPUs (AMD EPYC).", "pydefect, finite-size charge corrections, 92 runs: 2 to 3 s each on 4 vCPUs, summing to 3.4 min.", "Its runs, timed or not, include those on the perfect crystal, and the semilocal search for the defect's structures."]}}